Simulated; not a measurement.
{"formula": "C4H6N2O4", "space_group": "P-1", "property": "spin–orbit splittings at the band edges", "method": {"name": "r²SCAN with spin–orbit coupling", "program": "dft", "known_error": "In our tests on 11 semiconductors with no atom heavier than tellurium, r²SCAN's split-off energies were typically 5% under the measured ones (in Carrier and Wei, arXiv:cond-mat/0403409), while its gaps are usually too narrow, and its spin splittings have had only one test against measurement (Sakano et al., arXiv:1205.3005)."}, "notes": ["The bands, and so the gap, were made self-consistent with spin–orbit coupling, with no atom moved.", "The crystal has an inversion, which with time reversal keeps every level twofold, so no band's spins are split.", "Coordinates of k are in the reciprocal axes of the conventional cell.", "The remaining notes are on the crystal's structure and ground state.", "In a crystal of molecules, the gap in r²SCAN+rVV10 was typically 35 to 45% narrower than by G₀W₀ in our tests."], "structure": {"cell": {"a": 5.39, "b": 7, "c": 8.093, "alpha": 69.3, "beta": 87.58, "gamma": 73.84}, "sites": [["C", "2i", 0.0056, 0.3929, 0.249], ["C", "2i", 0.092, 0.5955, 0.2068], ["C", "2i", 0.3358, 0.7574, 0.5885], ["C", "2i", 0.382, 0.783, 0.0648], ["H", "2i", 0.0926, 0.9446, 0.7027], ["H", "2i", 0.2275, 0.9203, 0.9868], ["H", "2i", 0.268, 0.4776, 0.6064], ["H", "2i", 0.3402, 0.0472, 0.5906], ["H", "2i", 0.4313, 0.8045, 0.185], ["H", "2i", 0.4517, 0.2443, 0.0131], ["O", "2i", 0.0218, 0.2615, 0.7431], ["O", "2i", 0.1099, 0.2537, 0.1905], ["O", "2i", 0.2954, 0.5927, 0.1115], ["O", "2i", 0.4734, 0.277, 0.4996], ["N", "2i", 0.1986, 0.6047, 0.6466], ["N", "2i", 0.252, 0.928, 0.6328]], "relaxed_in": "r²SCAN+rVV10", "starting_structure": "a measured one from the Crystallography Open Database"}, "values": {"r²SCAN_gap_without_the_coupling_eV": 3.45, "r²SCAN_gap_with_the_coupling_eV": 3.45, "valence_top_at": "near k = (0.33, 0.46, 0.17)", "conduction_bottom_at": "zone-boundary point k = (0.5, 0.5, 0.5)", "valence_spin_splitting_meV": 0, "valence_spin_splitting_coefficient_α_eV_Å": 0, "conduction_spin_splitting_meV": 0, "conduction_spin_splitting_coefficient_α_eV_Å": 0}, "ground_state": {"method": "r²SCAN+rVV10", "program": "dft", "energy_above_hull_meV_per_atom": 151, "magnetic_order": "none"}, "notes_on_the_results": {"notes": ["Without the coupling, neither edge is a threefold level that lies clear of the other bands, so no split-off energy is given.", "The remaining notes are on the crystal's structure and ground state.", "Its volume ends 6% smaller than in the measured structure from which it began. The calculation leaves out thermal and zero-point expansion."]}, "run_times": {"this_property": ["r²SCAN single point, 2 runs (32 atoms): 6 s (45 k-points) and 10 s (140 k-points) on 16 vCPUs.", "r²SCAN single point with band energies, 3 runs (32 atoms, 45 k-points): from 6 s (bands at 45 k-points) to 8 s (bands at 69 k-points) on 16 vCPUs, summing to 21 s.", "r²SCAN+SOC single point with band energies (32 atoms, 45 k-points, with a search for the band edges over many further k-points): 15 s on 16 vCPUs (AMD EPYC).", "Together these used 14 vCPU-minutes."]}}